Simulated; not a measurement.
{"formula": "C2H10N2O6P2Zn2", "space_group": "P2_1/c", "property": "Bader charges", "method": {"name": "r²SCAN+rVV10, with Bader's analysis of the density", "program": "our DFT code", "known_error": "In our tests on over 100 crystals, our DFT code's and VASP's mean charges of an element differed by 0.01 e in the median, and by about 0.3 e at most, in perchlorates, where our DFT code's match a calculation with all the electrons."}, "notes": ["Sites are numbered by element in the order of the structure's list, and are given only where an element's atoms differ by 0.05 e or more.", "A Bader charge is not an oxidation state: in a salt it's usually smaller, and in an alloy it also counts how the atoms share the space.", "Our own script averages the atoms' charges, and gives any maximum of the density on a bond between two like atoms of a non-metal or metalloid to those atoms.", "The remaining notes are on the crystal's structure and ground state.", "The gap in r²SCAN+rVV10 is typically 20 to 30% too narrow, by our tests."], "values": {"mean_charges_e": {"N": -1.2, "H": 0.08, "Zn": 1.36, "C": 0.33, "P": 3.67, "O": -1.53}, "charges_of_unlike_sites_e": {"H1": 0.46, "H2": 0.05, "H3": 0.03, "H4": 0.45, "H5": -0.58}, "mean_basin_volumes_Å3": {"N": 13.3, "H": 5.8, "Zn": 11.5, "C": 7.7, "P": 3.9, "O": 17.3}}, "structure": {"cell": {"a": 5.862, "b": 10.889, "c": 8.49, "beta": 118.88}, "sites": [["N", "4e", 0.1849, 0.1095, 0.4292], ["H", "4e", 0.0888, 0.1873, 0.4328], ["H", "4e", 0.1505, -0.0002, 0.7054], ["H", "4e", 0.141, 0.5818, 0.9278], ["H", "4e", 0.3524, 0.1076, 0.5506], ["H", "4e", 0.3836, 0.6423, 0.463], ["Zn", "4e", 0.276, 0.1203, 0.2317], ["C", "4e", 0.0305, 0.0005, 0.4224], ["P", "4e", 0.3071, 0.6541, 0.5958], ["O", "4e", 0.0101, 0.6658, 0.4998], ["O", "4e", 0.4042, 0.5404, 0.7151], ["O", "4e", 0.433, 0.7304, 0.2047]], "relaxed_in": "r²SCAN+rVV10", "starting_structure": "a measured one from the Crystallography Open Database"}, "ground_state": {"method": "r²SCAN+rVV10", "program": "our DFT code", "energy_above_hull_meV_per_atom": 76, "magnetic_order": "none"}, "run_times": {"this_property": ["Our DFT code, r²SCAN+rVV10 single point with Bader charges (48 atoms, 80 k-points): 34 s on 16 vCPUs (AMD EPYC)."]}}